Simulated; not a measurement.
{"title": "Cd dissolved in TiB₂", "series": ["Cd in conducting borides, oxides and phosphides, between the sites", "Cd in conducting borides, oxides and phosphides, on a metal's site", "Cd in conducting borides, oxides and phosphides, on a non-metal's site", "Guests in TiB₂, between the sites", "Guests in TiB₂, on the B site", "Guests in TiB₂, on the Ti site"], "method": "Plane-wave PAW DFT in our DFT code, in a neutral periodic cell of the ideal crystal, of fixed size, at 0 K, with no zero-point energy or spin–orbit coupling. The learned potential PET-OMat-S 1.0 proposed starting structures, and gives none of the values. r²SCAN relaxed them with quicker settings: a 2×2×2 k-mesh, a smearing of 0.2 eV, coarser grids, larger cores for a host's late metals, and plane waves that fade out around 390 eV. r²SCAN's energies are single points at those structures, on a 6×6×5 mesh (interpolated from a coarser one) with that cutoff at 390 eV and a search for lower electronic and magnetic states, and are extrapolated from a smearing of 0.1 eV to none. PBEsol, RPBE and optB86b-vdW gave single points on the coarse mesh, with spin only where r²SCAN has moments and with those structures stretched to each one's own lattice, and take r²SCAN's correction for the mesh.", "definitions": "A solution energy is that of putting one guest atom in the crystal, and is positive where that costs energy. The guest comes from hexagonal close-packed Cd. A removed host atom goes to a reservoir at either of two limits. Each is where the host meets that pure element (hexagonal close-packed Ti; α-rhombohedral B) or, if that comes first, where the other element's vacancies cost nothing. Each method has its own limits, which are named as in r²SCAN. These are outer bounds, which ignore antisites, the host's other compounds and any that the guest would form. A relaxation volume is by how much the defect would swell the crystal at a fixed shape (which the bulk modulus also assumes), from the cell's pressure. The strain energy is roughly what that swelling would take off the solution energy, and hasn't been taken off. A route's highest saddle includes the making of any vacancy, and so is its activation energy in equilibrium, along its easiest direction. Routes and sites that aren't listed aren't compared, and may be lower.", "known_errors": "These solution energies haven't been checked against measurements. Interstitials' barriers in compounds haven't been checked against measurements. In compounds, activation energies were on average 51% off the measured ones, and 9 of 10 were too high. That misses our mark for the values. In tests, a final mesh 1.6 times as dense moved 9 solution energies by 0.03 eV on average (0.9% of their size, and 0.06 eV at most). Cells of twice the size moved 15 solution energies by 0.05 eV on average (1.4% of their size, and 0.19 eV at most). VASP in our DFT code's place moved 9 solution energies by 0.01 eV on average (0.3% of their size, and 0.03 eV at most).", "doubts": ["Some of these results are doubtful; see the notes after them."], "host": {"name": "TiB₂", "structure": "AlB₂ type", "space_group": "P6/mmm (191)", "r²SCAN lattice constants, Å": [3.025, 3.025, 3.222], "r²SCAN bulk modulus, GPa": 263, "supercell": "192 sites, at least 12.1 Å from their images", "formation energy, eV per atom": {"r²SCAN": -1.12, "PBEsol": -1.13, "RPBE": -1.04, "optB86b-vdW": -1.1}, "r²SCAN mean Bader charges, e": {"Ti": 1.54, "B": -0.77}, "r²SCAN chemical potentials, in eV from the pure elements'": {"Ti-rich": {"Ti": 0.0, "B": -1.68}, "B-rich": {"Ti": -3.36, "B": 0.0}}}, "sites": {"on the Ti site": {"solution energy, eV": {"against pure Ti": {"r²SCAN": 6.9, "PBEsol": 6.89, "RPBE": 6.69, "optB86b-vdW": 6.78}, "Ti-rich": {"r²SCAN": 6.9, "PBEsol": 6.89, "RPBE": 6.69, "optB86b-vdW": 6.78}, "B-rich": {"r²SCAN": 3.54, "PBEsol": 3.5, "RPBE": 3.58, "optB86b-vdW": 3.49}}, "agreement": "r²SCAN, PBEsol, RPBE and optB86b-vdW put its value against pure Ti from 6.69 to 6.90 eV, a spread of 3% of r²SCAN's value.", "in r²SCAN": {"guest's nearest atoms' distances, Å": {"B": [2.44, 2.44, 2.44, 2.44, 2.44, 2.44, 2.44, 2.44, 2.45, 2.45, 2.45, 2.45], "Ti": [3.02, 3.02, 3.02, 3.02, 3.02, 3.02]}, "guest's Bader charge, e": 0.78, "guest's Bader volume, Å³": 11.8, "guest's moment, μB": 0.0, "relaxation volume, Å³": 6.7, "those distances in the perfect crystal, Å": {"B": [2.38, 2.38, 2.38, 2.38, 2.38, 2.38, 2.38, 2.38, 2.38, 2.38, 2.38, 2.38], "Ti": [3.02, 3.02, 3.02, 3.02, 3.02, 3.02]}, "guest's distance from the site, Å": 0.0, "largest move of a host atom, Å": 0.08, "strain energy of the fixed cell, eV": 0.02, "atoms around the guest (x y z from it, Å)": "B 0.00 -1.77 -1.69; B 0.00 -1.77 1.69; B -1.53 -0.88 -1.69; B -1.53 -0.88 1.69; B 1.53 -0.88 -1.69; B -1.53 0.89 1.69; B 1.53 -0.88 1.69; B -1.53 0.89 -1.69; B 0.00 1.77 1.68; B 1.53 0.89 1.69; B 1.53 0.89 -1.69; B 0.00 1.77 -1.69; Ti -1.51 -2.61 0.00; Ti 1.51 -2.61 0.00; Ti -3.02 0.00 0.00; Ti 3.02 0.00 0.00; Ti -1.51 2.62 0.00; Ti 1.51 2.62 0.00; Ti 0.00 0.00 3.27; Ti 0.00 0.00 -3.27"}}, "on the B site": {"solution energy, eV": {"against pure B": {"r²SCAN": 8.38, "PBEsol": 8.18, "RPBE": 8.24, "optB86b-vdW": 8.15}, "Ti-rich": {"r²SCAN": 6.7, "PBEsol": 6.48, "RPBE": 6.69, "optB86b-vdW": 6.51}, "B-rich": {"r²SCAN": 8.38, "PBEsol": 8.18, "RPBE": 8.24, "optB86b-vdW": 8.15}}, "agreement": "r²SCAN, PBEsol, RPBE and optB86b-vdW put its value against pure B from 8.15 to 8.38 eV, a spread of 3% of r²SCAN's value.", "in r²SCAN": {"guest's nearest atoms' distances, Å": {"B": [2.02, 2.02, 2.02], "Ti": [2.51, 2.51, 2.51, 2.51, 2.51, 2.51]}, "guest's Bader charge, e": -0.74, "guest's Bader volume, Å³": 14.8, "guest's moment, μB": 0.0, "relaxation volume, Å³": 18.3, "those distances in the perfect crystal, Å": {"B": [1.75, 1.75, 1.75]}, "guest's distance from the site, Å": 0.0, "largest move of a host atom, Å": 0.27, "strain energy of the fixed cell, eV": 0.17, "atoms around the guest (x y z from it, Å)": "B -1.75 1.01 0.00; B 1.75 1.01 0.00; B 0.00 -2.02 0.00; Ti 1.61 -0.93 1.69; Ti -1.61 -0.93 1.69; Ti 0.00 1.86 1.69; Ti -1.61 -0.93 -1.69; Ti 1.61 -0.93 -1.69; Ti 0.00 1.86 -1.69; B -3.08 0.00 0.00; B 1.54 -2.67 0.00; B -1.54 2.67 0.00; B -1.54 -2.67 0.00; B 3.08 0.00 0.00; B 1.54 2.67 0.00; B 0.00 0.00 3.20; B 0.00 0.00 -3.20"}}, "added, as an interstitial": {"solution energy, eV": {"r²SCAN": 13.22, "PBEsol": 12.81, "RPBE": 12.84, "optB86b-vdW": 12.78}, "agreement": "r²SCAN, PBEsol, RPBE and optB86b-vdW put it from 12.78 to 13.22 eV, a spread of 3% of r²SCAN's value.", "in r²SCAN": {"form": "The guest is on a site of B, 0.02 Å from its centre. An atom of B (2.2 Å from the guest) lies off the sites, 1.67 Å from an atom of B.", "guest's nearest atoms' distances, Å": {"B": [2.03, 2.03, 2.03, 2.15], "Ti": [2.5, 2.5, 2.53, 2.53]}, "guest's Bader charge, e": -0.5, "guest's Bader volume, Å³": 14.1, "guest's moment, μB": 0.0, "relaxation volume, Å³": 27.0, "atoms around the guest (x y z from it, Å)": "B -1.74 1.05 0.02; B 0.04 -2.03 0.02; B 1.76 1.02 -0.07; B 1.14 0.66 -1.70; Ti -1.59 -0.92 1.70; Ti -1.60 -0.93 -1.68; Ti 1.63 -0.93 1.70; Ti 0.01 1.87 1.70; Ti 1.73 -1.18 -1.64; Ti -0.16 2.08 -1.64; B -3.06 0.02 0.01; B -1.52 -2.66 0.01; B 0.05 0.03 -3.12; B 1.54 2.71 0.05; B 3.12 -0.02 0.05; B 1.57 -2.70 0.06; B -1.55 2.71 0.06; B 0.02 0.01 3.21; B -3.01 -1.74 0.01", "strain energy of the fixed cell, eV": 0.37}}}, "compared": {"Ti-rich": {"lowest of these sites": {"r²SCAN": "B site", "PBEsol": "B site", "RPBE": "Ti site", "optB86b-vdW": "B site"}, "each route's highest saddle over the guest on its lowest site, eV": {"as an interstitial": {"r²SCAN": 9.12, "PBEsol": 9.04, "RPBE": 8.71, "optB86b-vdW": 8.81}, "by Ti vacancies": {"r²SCAN": 10.78, "PBEsol": 11.47, "RPBE": 10.03, "optB86b-vdW": 10.81}}, "lowest of these routes": {"r²SCAN": "as an interstitial", "PBEsol": "as an interstitial", "RPBE": "as an interstitial", "optB86b-vdW": "as an interstitial"}}, "B-rich": {"lowest of these sites": {"r²SCAN": "Ti site", "PBEsol": "Ti site", "RPBE": "Ti site", "optB86b-vdW": "Ti site"}, "each route's highest saddle over the guest on its lowest site, eV": {"as an interstitial": {"r²SCAN": 12.28, "PBEsol": 12.02, "RPBE": 11.81, "optB86b-vdW": 11.84}, "by Ti vacancies": {"r²SCAN": 7.21, "PBEsol": 7.67, "RPBE": 6.92, "optB86b-vdW": 7.26}}, "lowest of these routes": {"r²SCAN": "by Ti vacancies", "PBEsol": "by Ti vacancies", "RPBE": "by Ti vacancies", "optB86b-vdW": "by Ti vacancies"}}}, "notes_on_the_results": {"doubts": ["In r²SCAN the guest and a vacancy on the Ti sites still repel by 0.23 eV when 5.24 Å apart. If that comes from the cell's size, that site's solution, binding and activation energies are off by up to as much.", "The route as an interstitial has doubts, which its own record lists.", "The route by Ti vacancies has doubts, which its own record lists."]}, "run_times": ["r²SCAN relaxation of the perfect supercell, in our DFT code (192 atoms): 76 s on 16 vCPUs (AMD EPYC).", "r²SCAN single points at the full cutoff, on the fine mesh with a search for lower electronic states, and on the coarse mesh, in our DFT code (192 atoms): 831 s on 16 vCPUs (Intel Xeon).", "single points in PBEsol, RPBE, optB86b-vdW, in our DFT code (192 atoms): 170 s on 8 vCPUs (AMD EPYC).", "relaxations of a reference crystal or molecule in each functional, in our DFT code, 8 runs (2 to 36 atoms): 6 to 49 s each on 8 vCPUs (AMD EPYC, AMD EPYC 9755, Intel Xeon 6975P-C).", "a search for single sites' forms with the learned potential PET-OMat-S 1.0, which only proposes structures, 2 runs (192 atoms): 67 to 74 s each on 4 vCPUs (Intel Xeon).", "r²SCAN relaxations of one site, in our DFT code, 2 runs (192 atoms): 143 to 317 s each on 8 vCPUs (AMD EPYC 9755).", "r²SCAN single points at the full cutoff, on the fine mesh with a search for lower electronic states, and on the coarse mesh, in our DFT code, 7 runs (192 to 193 atoms): 30 to 37 s each on one H100.", "single points in PBEsol, RPBE, optB86b-vdW, in our DFT code, 3 runs (192 to 193 atoms): 10 to 31 s each on one H100.", "a search for forms and paths with the learned potential PET-OMat-S 1.0, which only proposes structures (193 atoms): 2,473 s on 8 vCPUs (AMD EPYC).", "a stretch of the search for the lowest path, which is many r²SCAN relaxations and elastic bands, in our DFT code (193 atoms): 162 s on one H100."]}